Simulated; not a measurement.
{"material": "amorphous Hf₀.₈Ba₀.₂O₁.₈ on GaN", "family": "amorphous insulators on GaN and silicon carbide", "design": {"channel": "GaN", "host": "Hf", "guest": "Ba", "share": 0.2, "nitrogen": 0}, "what": "one periodic stack of amorphous Hf₀.₈Ba₀.₂O₁.₈ and GaN(0001), with two interfaces", "formula": "Ba7Ga120Hf28H18N120O72", "method": "Quenched from the melt with the learned potential PET-MAD, and partly relaxed in r²SCAN with the channel's inner planes held. The barriers use this stack's line-up, HSE06 edges for the channel, and dielectric-dependent PBE0 edges for the vibrating glass. The channel is two mirrored halves, whose backs are capped with hydrogen and face each other across a gap.", "check_against_measurements": {"summary": "Barriers for holes were compared with 18 photoemission values from three groups, mostly of simple oxides on GaN. A change of insulator within one group's values was 0.63 eV off, against 1.03 eV for predicting no change, but among the metal oxides alone it was hardly better than predicting no change. Barriers for electrons failed the same check (1.6 eV off, no better than no change), and oxynitrides, the interface's own dipole and the other properties are unchecked.", "properties": {"barrier for holes": {"bar": "missed, with an error in a change of 0.63 eV, where 0.5 was allowed and predicting no change gives 1.03", "least_change_taken_as_resolved": "0.65 eV"}}, "failed": {"barrier for electrons": "an error in a change of 1.63 eV, against a bar of 0.50 and 1.60 for predicting no change"}}, "known_limit": "Against 12 measured cases on GaN and SiC, ten of this method's conduction edges were within about 0.8 eV, as often high as low. MgO's was about 3 eV too low, and that of an oxide of Al and Ti 1.5 eV too high. So a change in the barrier for electrons between insulators was no better than predicting none.", "caveats": ["By our own rule, a cell is partly crystallised if its cations' strongest Bragg peak is over half a perfect crystal's. Glassy ones have 0.15 to 0.4 of it, and some lie between.", "The hybrid's gaps of these glasses can miss those of real films by about 2 eV either way. Silica's is 9.9 eV against a measured 8.9 (Afanas'ev and Stesmans, 2000), and MgO's barriers on GaN are 2.3 eV for holes and 0.1 for electrons, against a measured 1.2 and 2.8 (Supardan and colleagues, 2019)."], "against_photoemission": "This very pair wasn't compared. In the check's HfO₂ on GaN, the barrier for holes is 0.31 eV above the median of 2 series of measurements (whose values span 1.3 eV). This design may miss by another amount.", "quench_ps": 13.8, "partly_crystallised": false, "strongest_bragg_peak_of_the_cations": 0.294, "barriers_ev": {"electrons": 2.1, "holes": 0.903}, "r2scan_gap_at_one_k_point_ev": 2.294, "largest_force_left_ev_angstrom": 0.113, "structure_from_learned_potential": {"lattice_angstrom": [[9.567, 5.524, 0.0], [-9.567, 5.524, 0.0], [0.0, 0.0, 46.762]], "sites_fractional": [["Ga", 0.9989, 0.4999, 0.6028], ["Ga", 0.1655, 0.8329, 0.6011], ["Ga", 0.9941, 0.0038, 0.6], ["Ga", 0.1625, 0.3321, 0.5984], ["Ga", 0.3326, 0.6678, 0.5998], ["Ga", 0.3287, 0.1666, 0.5991], ["Ga", 0.4972, 0.4984, 0.6017], ["Ga", 0.6643, 0.8405, 0.6015], ["Ga", 0.4989, 0.999, 0.5995], ["Ga", 0.6597, 0.3295, 0.6009], ["Ga", 0.8306, 0.6661, 0.5931], ["Ga", 0.8333, 0.1704, 0.5979], ["N", 0.1636, 0.6663, 0.5874], ["N", 0.3305, 0.9994, 0.5863], ["N", 0.1625, 0.1652, 0.5854], ["N", 0.3327, 0.5003, 0.5864], ["N", 0.4977, 0.8325, 0.5857], ["N", 0.4966, 0.3339, 0.5867], ["N", 0.6637, 0.6696, 0.588], ["N", 0.8288, 0.0, 0.5853], ["N", 0.6629, 0.1663, 0.5858], ["N", 0.8302, 0.4983, 0.5867], ["N", 0.9987, 0.8355, 0.5874], ["N", 0.0002, 0.3384, 0.5855], ["Ga", 0.1661, 0.6661, 0.5452], ["Ga", 0.3333, 0.9999, 0.5446], ["Ga", 0.1664, 0.1667, 0.5441], ["Ga", 0.3333, 0.5001, 0.5447], ["Ga", 0.4997, 0.8333, 0.5444], ["Ga", 0.4998, 0.3335, 0.5448], ["Ga", 0.6641, 0.6671, 0.5444], ["Ga", 0.8325, 0.9998, 0.5442], ["Ga", 0.6658, 0.1663, 0.5443], ["Ga", 0.8333, 0.4976, 0.5442], ["Ga", 0.002, 0.8356, 0.5441], ["Ga", 0.0004, 0.3344, 0.5442], ["N", 0.0, 0.5, 0.5308], ["N", 0.1667, 0.8333, 0.5308], ["N", 0.0, 0.0, 0.5308], ["N", 0.1667, 0.3333, 0.5308], ["N", 0.3333, 0.6667, 0.5308], ["N", 0.3333, 0.1667, 0.5308], ["N", 0.5, 0.5, 0.5308], ["N", 0.6667, 0.8333, 0.5308], ["N", 0.5, 0.0, 0.5308], ["N", 0.6667, 0.3333, 0.5308], ["N", 0.8333, 0.6667, 0.5308], ["N", 0.8333, 0.1667, 0.5308], ["Ga", 0.0, 0.5, 0.4889], ["Ga", 0.1667, 0.8333, 0.4889], ["Ga", 0.0, 0.0, 0.4889], ["Ga", 0.1667, 0.3333, 0.4889], ["Ga", 0.3333, 0.6667, 0.4889], ["Ga", 0.3333, 0.1667, 0.4889], ["Ga", 0.5, 0.5, 0.4889], ["Ga", 0.6667, 0.8333, 0.4889], ["Ga", 0.5, 0.0, 0.4889], ["Ga", 0.6667, 0.3333, 0.4889], ["Ga", 0.8333, 0.6667, 0.4889], ["Ga", 0.8333, 0.1667, 0.4889], ["N", 0.1667, 0.6667, 0.4752], ["N", 0.3333, 1.0, 0.4752], ["N", 0.1667, 0.1667, 0.4752], ["N", 0.3333, 0.5, 0.4752], ["N", 0.5, 0.8333, 0.4752], ["N", 0.5, 0.3333, 0.4752], ["N", 0.6667, 0.6667, 0.4752], ["N", 0.8333, 1.0, 0.4752], ["N", 0.6667, 0.1667, 0.4752], ["N", 0.8333, 0.5, 0.4752], ["N", 0.0, 0.8333, 0.4752], ["N", 1.0, 0.3333, 0.4752], ["Ga", 0.1667, 0.6667, 0.4334], ["Ga", 0.3333, 1.0, 0.4334], ["Ga", 0.1667, 0.1667, 0.4334], ["Ga", 0.3333, 0.5, 0.4334], ["Ga", 0.5, 0.8333, 0.4334], ["Ga", 0.5, 0.3333, 0.4334], ["Ga", 0.6667, 0.6667, 0.4334], ["Ga", 0.8333, 1.0, 0.4334], ["Ga", 0.6667, 0.1667, 0.4334], ["Ga", 0.8333, 0.5, 0.4334], ["Ga", 0.0, 0.8333, 0.4334], ["Ga", 1.0, 0.3333, 0.4334], ["N", 0.0, 0.5, 0.4197], ["N", 0.1667, 0.8333, 0.4197], ["N", 0.0, 0.0, 0.4197], ["N", 0.1667, 0.3333, 0.4197], ["N", 0.3333, 0.6667, 0.4197], ["N", 0.3333, 0.1667, 0.4197], ["N", 0.5, 0.5, 0.4197], ["N", 0.6667, 0.8333, 0.4197], ["N", 0.5, 0.0, 0.4197], ["N", 0.6667, 0.3333, 0.4197], ["N", 0.8333, 0.6667, 0.4197], ["N", 0.8333, 0.1667, 0.4197], ["Ga", 0.0, 0.5, 0.3778], ["Ga", 0.1667, 0.8333, 0.3778], ["Ga", 0.0, 0.0, 0.3778], ["Ga", 0.1667, 0.3333, 0.3778], ["Ga", 0.3333, 0.6667, 0.3778], ["Ga", 0.3333, 0.1667, 0.3778], ["Ga", 0.5, 0.5, 0.3778], ["Ga", 0.6667, 0.8333, 0.3778], ["Ga", 0.5, 0.0, 0.3778], ["Ga", 0.6667, 0.3333, 0.3778], ["Ga", 0.8333, 0.6667, 0.3778], ["Ga", 0.8333, 0.1667, 0.3778], ["N", 0.1667, 0.6667, 0.3642], ["N", 0.3333, 1.0, 0.3642], ["N", 0.1667, 0.1667, 0.3642], ["N", 0.3333, 0.5, 0.3642], ["N", 0.5, 0.8333, 0.3642], ["N", 0.5, 0.3333, 0.3642], ["N", 0.6667, 0.6667, 0.3642], ["N", 0.8333, 1.0, 0.3642], ["N", 0.6667, 0.1667, 0.3642], ["N", 0.8333, 0.5, 0.3642], ["N", 0.0, 0.8333, 0.3642], ["N", 1.0, 0.3333, 0.3642], ["H", 0.3333, 1.0, 0.3423], ["H", 0.1667, 0.1667, 0.3423], ["H", 0.3333, 0.5, 0.3423], ["H", 0.5, 0.8333, 0.3423], ["H", 0.6667, 0.6667, 0.3423], ["H", 0.6667, 0.1667, 0.3423], ["H", 0.8333, 0.5, 0.3423], ["H", 0.0, 0.8333, 0.3423], ["H", 1.0, 0.3333, 0.3423], ["Ga", 0.9929, 0.4902, 0.0018], ["Ga", 0.1697, 0.8279, 0.9991], ["Ga", 0.0082, 0.0023, 0.0021], ["Ga", 0.1707, 0.3372, 0.0007], ["Ga", 0.3403, 0.6659, 0.0021], ["Ga", 0.334, 0.1638, 0.9993], ["Ga", 0.5021, 0.4976, 0.9995], ["Ga", 0.668, 0.8295, 0.998], ["Ga", 0.5035, 0.0034, 0.9982], ["Ga", 0.6662, 0.332, 0.0021], ["Ga", 0.837, 0.6662, 0.0002], ["Ga", 0.8358, 0.1613, 0.9989], ["N", 0.1673, 0.6595, 0.0136], ["N", 0.3346, 0.9967, 0.0129], ["N", 0.1716, 0.1699, 0.0147], ["N", 0.3395, 0.5001, 0.0146], ["N", 0.5054, 0.8373, 0.0126], ["N", 0.4989, 0.3309, 0.0137], ["N", 0.6685, 0.6657, 0.0133], ["N", 0.8342, 0.9952, 0.013], ["N", 0.6715, 0.1663, 0.0134], ["N", 0.8322, 0.4987, 0.0149], ["N", 0.0049, 0.832, 0.0132], ["N", 0.9985, 0.3261, 0.014], ["Ga", 0.1668, 0.666, 0.0555], ["Ga", 0.3337, 0.9997, 0.0549], ["Ga", 0.168, 0.1676, 0.0558], ["Ga", 0.3344, 0.4997, 0.056], ["Ga", 0.5016, 0.8348, 0.055], ["Ga", 0.4992, 0.3331, 0.0555], ["Ga", 0.6667, 0.6668, 0.0551], ["Ga", 0.8329, 0.9993, 0.0551], ["Ga", 0.6675, 0.1663, 0.0553], ["Ga", 0.8332, 0.5001, 0.0562], ["Ga", 0.0009, 0.8328, 0.0554], ["Ga", 0.9996, 0.3318, 0.0557], ["N", 0.0, 0.5, 0.0692], ["N", 0.1667, 0.8333, 0.0692], ["N", 0.0, 0.0, 0.0692], ["N", 0.1667, 0.3333, 0.0692], ["N", 0.3333, 0.6667, 0.0692], ["N", 0.3333, 0.1667, 0.0692], ["N", 0.5, 0.5, 0.0692], ["N", 0.6667, 0.8333, 0.0692], ["N", 0.5, 0.0, 0.0692], ["N", 0.6667, 0.3333, 0.0692], ["N", 0.8333, 0.6667, 0.0692], ["N", 0.8333, 0.1667, 0.0692], ["Ga", 0.0, 0.5, 0.1111], ["Ga", 0.1667, 0.8333, 0.1111], ["Ga", 0.0, 0.0, 0.1111], ["Ga", 0.1667, 0.3333, 0.1111], ["Ga", 0.3333, 0.6667, 0.1111], ["Ga", 0.3333, 0.1667, 0.1111], ["Ga", 0.5, 0.5, 0.1111], ["Ga", 0.6667, 0.8333, 0.1111], ["Ga", 0.5, 0.0, 0.1111], ["Ga", 0.6667, 0.3333, 0.1111], ["Ga", 0.8333, 0.6667, 0.1111], ["Ga", 0.8333, 0.1667, 0.1111], ["N", 0.1667, 0.6667, 0.1248], ["N", 0.3333, 1.0, 0.1248], ["N", 0.1667, 0.1667, 0.1248], ["N", 0.3333, 0.5, 0.1248], ["N", 0.5, 0.8333, 0.1248], ["N", 0.5, 0.3333, 0.1248], ["N", 0.6667, 0.6667, 0.1248], ["N", 0.8333, 1.0, 0.1248], ["N", 0.6667, 0.1667, 0.1248], ["N", 0.8333, 0.5, 0.1248], ["N", 0.0, 0.8333, 0.1248], ["N", 1.0, 0.3333, 0.1248], ["Ga", 0.1667, 0.6667, 0.1666], ["Ga", 0.3333, 1.0, 0.1666], ["Ga", 0.1667, 0.1667, 0.1666], ["Ga", 0.3333, 0.5, 0.1666], ["Ga", 0.5, 0.8333, 0.1666], ["Ga", 0.5, 0.3333, 0.1666], ["Ga", 0.6667, 0.6667, 0.1666], ["Ga", 0.8333, 1.0, 0.1666], ["Ga", 0.6667, 0.1667, 0.1666], ["Ga", 0.8333, 0.5, 0.1666], ["Ga", 0.0, 0.8333, 0.1666], ["Ga", 1.0, 0.3333, 0.1666], ["N", 0.0, 0.5, 0.1803], ["N", 0.1667, 0.8333, 0.1803], ["N", 0.0, 0.0, 0.1803], ["N", 0.1667, 0.3333, 0.1803], ["N", 0.3333, 0.6667, 0.1803], ["N", 0.3333, 0.1667, 0.1803], ["N", 0.5, 0.5, 0.1803], ["N", 0.6667, 0.8333, 0.1803], ["N", 0.5, 0.0, 0.1803], ["N", 0.6667, 0.3333, 0.1803], ["N", 0.8333, 0.6667, 0.1803], ["N", 0.8333, 0.1667, 0.1803], ["Ga", 0.0, 0.5, 0.2222], ["Ga", 0.1667, 0.8333, 0.2222], ["Ga", 0.0, 0.0, 0.2222], ["Ga", 0.1667, 0.3333, 0.2222], ["Ga", 0.3333, 0.6667, 0.2222], ["Ga", 0.3333, 0.1667, 0.2222], ["Ga", 0.5, 0.5, 0.2222], ["Ga", 0.6667, 0.8333, 0.2222], ["Ga", 0.5, 0.0, 0.2222], ["Ga", 0.6667, 0.3333, 0.2222], ["Ga", 0.8333, 0.6667, 0.2222], ["Ga", 0.8333, 0.1667, 0.2222], ["N", 0.1667, 0.6667, 0.2358], ["N", 0.3333, 1.0, 0.2358], ["N", 0.1667, 0.1667, 0.2358], ["N", 0.3333, 0.5, 0.2358], ["N", 0.5, 0.8333, 0.2358], ["N", 0.5, 0.3333, 0.2358], ["N", 0.6667, 0.6667, 0.2358], ["N", 0.8333, 1.0, 0.2358], ["N", 0.6667, 0.1667, 0.2358], ["N", 0.8333, 0.5, 0.2358], ["N", 0.0, 0.8333, 0.2358], ["N", 1.0, 0.3333, 0.2358], ["H", 0.3333, 1.0, 0.2577], ["H", 0.1667, 0.1667, 0.2577], ["H", 0.3333, 0.5, 0.2577], ["H", 0.5, 0.8333, 0.2577], ["H", 0.6667, 0.6667, 0.2577], ["H", 0.6667, 0.1667, 0.2577], ["H", 0.8333, 0.5, 0.2577], ["H", 0.0, 0.8333, 0.2577], ["H", 1.0, 0.3333, 0.2577], ["O", 0.8116, 0.46, 0.6937], ["Hf", 0.9394, 0.2, 0.7677], ["Hf", 0.6325, 0.1691, 0.8147], ["O", 0.2609, 0.5256, 0.8489], ["Hf", 0.6046, 0.9429, 0.8761], ["O", 0.6619, 0.8741, 0.6403], ["O", 0.0586, 0.3311, 0.8054], ["O", 0.9252, 0.792, 0.8012], ["O", 0.7649, 0.1739, 0.6866], ["Hf", 0.6871, 0.1903, 0.939], ["O", 0.994, 0.3941, 0.7504], ["O", 0.9838, 0.4756, 0.9626], ["O", 0.6541, 0.3207, 0.6396], ["O", 0.2664, 0.6578, 0.7959], ["Hf", 0.0726, 0.0377, 0.8827], ["Hf", 0.1842, 0.2048, 0.9408], ["O", 0.7519, 0.398, 0.9099], ["Hf", 0.8173, 0.0438, 0.6654], ["O", 0.6912, 0.4382, 0.7575], ["O", 0.2173, 0.0483, 0.6901], ["O", 0.1718, 0.3266, 0.638], ["Hf", 0.5024, 0.3503, 0.775], ["O", 0.8343, 0.6509, 0.961], ["Hf", 0.768, 0.7648, 0.88], ["O", 0.409, 0.8544, 0.8578], ["O", 0.1862, 0.8804, 0.8067], ["O", 0.5246, 0.0438, 0.9594], ["O", 0.1476, 0.6903, 0.8467], ["O", 0.7736, 0.2531, 0.7845], ["Ba", 0.3693, 0.3742, 0.8508], ["O", 0.953, 0.5435, 0.8049], ["Hf", 0.4885, 0.6526, 0.9326], ["O", 0.9819, 0.088, 0.6913], ["O", 0.1483, 0.6461, 0.9059], ["O", 0.6098, 0.0959, 0.9025], ["O", 0.2574, 0.1682, 0.9031], ["Ba", 0.6164, 0.5125, 0.7036], ["O", 0.3375, 0.5297, 0.906], ["O", 0.3035, 0.1453, 0.6386], ["O", 0.1195, 0.226, 0.7527], ["O", 0.0104, 0.1384, 0.9145], ["Hf", 0.1575, 0.6174, 0.9466], ["Ba", 0.0103, 0.7072, 0.69], ["O", 0.5228, 0.5101, 0.9591], ["Hf", 0.6914, 0.5076, 0.9391], ["O", 0.3887, 0.9024, 0.6902], ["Hf", 0.3329, 0.4877, 0.6607], ["Hf", 0.1074, 0.5175, 0.8224], ["O", 0.6519, 0.7209, 0.7456], ["O", 0.9311, 0.8703, 0.9102], ["O", 0.9186, 0.8967, 0.8528], ["O", 0.4923, 0.4997, 0.6412], ["Hf", 0.8134, 0.4331, 0.8688], ["O", 0.7938, 0.0422, 0.7456], ["Hf", 0.063, 0.8461, 0.7692], ["Ba", 0.5978, 0.0753, 0.729], ["O", 0.4162, 0.6356, 0.6911], ["Hf", 0.8869, 0.4779, 0.7659], ["O", 0.9791, 0.4951, 0.6414], ["Hf", 0.1948, 0.1227, 0.7305], ["Ba", 0.2878, 0.4983, 0.7513], ["O", 0.9791, 0.0253, 0.6385], ["Hf", 0.8118, 0.3432, 0.6623], ["Hf", 0.4878, 0.8168, 0.6687], ["O", 0.6725, 0.8231, 0.9576], ["O", 0.8166, 0.7547, 0.6945], ["O", 0.1881, 0.3587, 0.9617], ["O", 0.6374, 0.6123, 0.9093], ["O", 0.7262, 0.0936, 0.8462], ["O", 0.0246, 0.032, 0.9629], ["O", 0.179, 0.7942, 0.9604], ["O", 0.3476, 0.6635, 0.6393], ["O", 0.0067, 0.6708, 0.7484], ["Hf", 0.3291, 0.8327, 0.8173], ["O", 0.6555, 0.3141, 0.8459], ["O", 0.2679, 0.3275, 0.6891], ["Hf", 0.3247, 0.9922, 0.6601], ["O", 0.9888, 0.9365, 0.7423], ["O", 0.8172, 0.1352, 0.9577], ["O", 0.8849, 0.0689, 0.8024], ["O", 0.4649, 0.7953, 0.9074], ["Hf", 0.8567, 0.9728, 0.9367], ["Hf", 0.7928, 0.8707, 0.7233], ["O", 0.4514, 0.4676, 0.7958], ["O", 0.5168, 0.9669, 0.8021], ["O", 0.1611, 0.9332, 0.8665], ["O", 0.4761, 0.9764, 0.6388], ["O", 0.85, 0.6306, 0.8628], ["O", 0.0966, 0.1847, 0.8544], ["O", 0.3153, 0.1568, 0.9604], ["O", 0.9488, 0.3776, 0.8532], ["O", 0.3484, 0.6563, 0.9618], ["O", 0.7455, 0.9266, 0.8998], ["Ba", 0.3244, 0.9757, 0.9191], ["O", 0.4821, 0.2019, 0.8004], ["Hf", 0.9412, 0.1902, 0.8359], ["Hf", 0.0245, 0.7901, 0.8384], ["Hf", 0.297, 0.6594, 0.8804], ["O", 0.8442, 0.1905, 0.6364], ["O", 0.6617, 0.9075, 0.6945], ["O", 0.3895, 0.293, 0.7397], ["O", 0.6199, 0.7723, 0.8568], ["Ba", 0.6929, 0.8033, 0.7993], ["Hf", 0.1472, 0.1574, 0.664], ["O", 0.1672, 0.8405, 0.6409], ["O", 0.2437, 0.0043, 0.7526], ["O", 0.6588, 0.3343, 0.962]]}, "structure_after_r2scan": {"lattice_angstrom": [[9.567, 5.524, 0.0], [-9.567, 5.524, 0.0], [0.0, 0.0, 46.762]], "sites_fractional": [["Ga", 0.998, 0.5003, 0.6028], ["Ga", 0.1651, 0.8333, 0.6013], ["Ga", 0.9931, 0.004, 0.6], ["Ga", 0.162, 0.3325, 0.5987], ["Ga", 0.3316, 0.6674, 0.6003], ["Ga", 0.3279, 0.1668, 0.5993], ["Ga", 0.4965, 0.4985, 0.6021], ["Ga", 0.6635, 0.8409, 0.6015], ["Ga", 0.4982, 0.9994, 0.5998], ["Ga", 0.6588, 0.3298, 0.6008], ["Ga", 0.8303, 0.6662, 0.5937], ["Ga", 0.8327, 0.1712, 0.598], ["N", 0.1633, 0.6668, 0.5875], ["N", 0.33, 0.9999, 0.5864], ["N", 0.162, 0.1658, 0.5855], ["N", 0.3323, 0.5006, 0.5865], ["N", 0.4965, 0.8326, 0.5859], ["N", 0.4957, 0.3343, 0.5867], ["N", 0.6632, 0.6698, 0.5881], ["N", 0.828, 0.0008, 0.5853], ["N", 0.6621, 0.1664, 0.5858], ["N", 0.8295, 0.4985, 0.5866], ["N", 0.9982, 0.8359, 0.5874], ["N", 0.0001, 0.3389, 0.5856], ["Ga", 0.1662, 0.6662, 0.5454], ["Ga", 0.3334, 0.0001, 0.5448], ["Ga", 0.1664, 0.1669, 0.5443], ["Ga", 0.3333, 0.5002, 0.5449], ["Ga", 0.4995, 0.8334, 0.5446], ["Ga", 0.4995, 0.3336, 0.5449], ["Ga", 0.664, 0.6672, 0.5446], ["Ga", 0.8324, 1.0, 0.5443], ["Ga", 0.6656, 0.1662, 0.5445], ["Ga", 0.8332, 0.4977, 0.5444], ["Ga", 0.0019, 0.8356, 0.5443], ["Ga", 0.0005, 0.3346, 0.5444], ["N", 0.0, 0.5, 0.5308], ["N", 0.1667, 0.8333, 0.5308], ["N", 0.0, 0.0, 0.5308], ["N", 0.1667, 0.3333, 0.5308], ["N", 0.3333, 0.6667, 0.5308], ["N", 0.3333, 0.1667, 0.5308], ["N", 0.5, 0.5, 0.5308], ["N", 0.6667, 0.8333, 0.5308], ["N", 0.5, 0.0, 0.5308], ["N", 0.6667, 0.3333, 0.5308], ["N", 0.8333, 0.6667, 0.5308], ["N", 0.8333, 0.1667, 0.5308], ["Ga", 0.0, 0.5, 0.4889], ["Ga", 0.1667, 0.8333, 0.4889], ["Ga", 0.0, 0.0, 0.4889], ["Ga", 0.1667, 0.3333, 0.4889], ["Ga", 0.3333, 0.6667, 0.4889], ["Ga", 0.3333, 0.1667, 0.4889], ["Ga", 0.5, 0.5, 0.4889], ["Ga", 0.6667, 0.8333, 0.4889], ["Ga", 0.5, 0.0, 0.4889], ["Ga", 0.6667, 0.3333, 0.4889], ["Ga", 0.8333, 0.6667, 0.4889], ["Ga", 0.8333, 0.1667, 0.4889], ["N", 0.1667, 0.6667, 0.4752], ["N", 0.3333, 1.0, 0.4752], ["N", 0.1667, 0.1667, 0.4752], ["N", 0.3333, 0.5, 0.4752], ["N", 0.5, 0.8333, 0.4752], ["N", 0.5, 0.3333, 0.4752], ["N", 0.6667, 0.6667, 0.4752], ["N", 0.8333, 1.0, 0.4752], ["N", 0.6667, 0.1667, 0.4752], ["N", 0.8333, 0.5, 0.4752], ["N", 0.0, 0.8333, 0.4752], ["N", 1.0, 0.3333, 0.4752], ["Ga", 0.1667, 0.6667, 0.4334], ["Ga", 0.3333, 1.0, 0.4334], ["Ga", 0.1667, 0.1667, 0.4334], ["Ga", 0.3333, 0.5, 0.4334], ["Ga", 0.5, 0.8333, 0.4334], ["Ga", 0.5, 0.3333, 0.4334], ["Ga", 0.6667, 0.6667, 0.4334], ["Ga", 0.8333, 1.0, 0.4334], ["Ga", 0.6667, 0.1667, 0.4334], ["Ga", 0.8333, 0.5, 0.4334], ["Ga", 0.0, 0.8333, 0.4334], ["Ga", 1.0, 0.3333, 0.4334], ["N", 0.0, 0.5, 0.4197], ["N", 0.1667, 0.8333, 0.4197], ["N", 0.0, 0.0, 0.4197], ["N", 0.1667, 0.3333, 0.4197], ["N", 0.3333, 0.6667, 0.4197], ["N", 0.3333, 0.1667, 0.4197], ["N", 0.5, 0.5, 0.4197], ["N", 0.6667, 0.8333, 0.4197], ["N", 0.5, 0.0, 0.4197], ["N", 0.6667, 0.3333, 0.4197], ["N", 0.8333, 0.6667, 0.4197], ["N", 0.8333, 0.1667, 0.4197], ["Ga", 0.0, 0.5, 0.3778], ["Ga", 0.1667, 0.8333, 0.3778], ["Ga", 0.0, 0.0, 0.3778], ["Ga", 0.1667, 0.3333, 0.3778], ["Ga", 0.3333, 0.6667, 0.3778], ["Ga", 0.3333, 0.1667, 0.3778], ["Ga", 0.5, 0.5, 0.3778], ["Ga", 0.6667, 0.8333, 0.3778], ["Ga", 0.5, 0.0, 0.3778], ["Ga", 0.6667, 0.3333, 0.3778], ["Ga", 0.8333, 0.6667, 0.3778], ["Ga", 0.8333, 0.1667, 0.3778], ["N", 0.1667, 0.6667, 0.3642], ["N", 0.3333, 1.0, 0.3642], ["N", 0.1667, 0.1667, 0.3642], ["N", 0.3333, 0.5, 0.3642], ["N", 0.5, 0.8333, 0.3642], ["N", 0.5, 0.3333, 0.3642], ["N", 0.6667, 0.6667, 0.3642], ["N", 0.8333, 1.0, 0.3642], ["N", 0.6667, 0.1667, 0.3642], ["N", 0.8333, 0.5, 0.3642], ["N", 0.0, 0.8333, 0.3642], ["N", 1.0, 0.3333, 0.3642], ["H", 0.3333, 1.0, 0.3423], ["H", 0.1667, 0.1667, 0.3423], ["H", 0.3333, 0.5, 0.3423], ["H", 0.5, 0.8333, 0.3423], ["H", 0.6667, 0.6667, 0.3423], ["H", 0.6667, 0.1667, 0.3423], ["H", 0.8333, 0.5, 0.3423], ["H", 0.0, 0.8333, 0.3423], ["H", 1.0, 0.3333, 0.3423], ["Ga", 0.9966, 0.4931, 0.0004], ["Ga", 0.172, 0.8249, 0.9979], ["Ga", 0.0089, 0.0026, 0.0019], ["Ga", 0.1713, 0.3386, 0.001], ["Ga", 0.341, 0.6687, 0.0031], ["Ga", 0.3339, 0.1639, 0.9993], ["Ga", 0.5019, 0.4987, 0.9992], ["Ga", 0.6679, 0.8308, 0.9983], ["Ga", 0.5038, 0.0047, 0.9982], ["Ga", 0.6673, 0.3342, 0.0017], ["Ga", 0.8372, 0.6671, 0.9998], ["Ga", 0.8363, 0.1628, 0.9988], ["N", 0.1675, 0.6594, 0.0144], ["N", 0.3343, 0.9965, 0.0127], ["N", 0.1717, 0.1707, 0.0147], ["N", 0.3403, 0.5014, 0.0149], ["N", 0.5075, 0.8404, 0.0132], ["N", 0.4995, 0.332, 0.0136], ["N", 0.6689, 0.6665, 0.0132], ["N", 0.8353, 0.9964, 0.0128], ["N", 0.6724, 0.1684, 0.0133], ["N", 0.8348, 0.5003, 0.0143], ["N", 0.0071, 0.8324, 0.0125], ["N", 0.999, 0.3278, 0.0138], ["Ga", 0.1663, 0.6658, 0.0556], ["Ga", 0.3333, 0.9992, 0.0547], ["Ga", 0.1679, 0.1678, 0.0558], ["Ga", 0.3345, 0.4997, 0.056], ["Ga", 0.502, 0.8356, 0.0552], ["Ga", 0.4992, 0.3333, 0.0553], ["Ga", 0.6667, 0.6668, 0.055], ["Ga", 0.833, 0.9995, 0.055], ["Ga", 0.6675, 0.1666, 0.0551], ["Ga", 0.8338, 0.5003, 0.0557], ["Ga", 0.0014, 0.8328, 0.0549], ["Ga", 0.9995, 0.3323, 0.0554], ["N", 0.0, 0.5, 0.0692], ["N", 0.1667, 0.8333, 0.0692], ["N", 0.0, 0.0, 0.0692], ["N", 0.1667, 0.3333, 0.0692], ["N", 0.3333, 0.6667, 0.0692], ["N", 0.3333, 0.1667, 0.0692], ["N", 0.5, 0.5, 0.0692], ["N", 0.6667, 0.8333, 0.0692], ["N", 0.5, 0.0, 0.0692], ["N", 0.6667, 0.3333, 0.0692], ["N", 0.8333, 0.6667, 0.0692], ["N", 0.8333, 0.1667, 0.0692], ["Ga", 0.0, 0.5, 0.1111], ["Ga", 0.1667, 0.8333, 0.1111], ["Ga", 0.0, 0.0, 0.1111], ["Ga", 0.1667, 0.3333, 0.1111], ["Ga", 0.3333, 0.6667, 0.1111], ["Ga", 0.3333, 0.1667, 0.1111], ["Ga", 0.5, 0.5, 0.1111], ["Ga", 0.6667, 0.8333, 0.1111], ["Ga", 0.5, 0.0, 0.1111], ["Ga", 0.6667, 0.3333, 0.1111], ["Ga", 0.8333, 0.6667, 0.1111], ["Ga", 0.8333, 0.1667, 0.1111], ["N", 0.1667, 0.6667, 0.1248], ["N", 0.3333, 1.0, 0.1248], ["N", 0.1667, 0.1667, 0.1248], ["N", 0.3333, 0.5, 0.1248], ["N", 0.5, 0.8333, 0.1248], ["N", 0.5, 0.3333, 0.1248], ["N", 0.6667, 0.6667, 0.1248], ["N", 0.8333, 1.0, 0.1248], ["N", 0.6667, 0.1667, 0.1248], ["N", 0.8333, 0.5, 0.1248], ["N", 0.0, 0.8333, 0.1248], ["N", 1.0, 0.3333, 0.1248], ["Ga", 0.1667, 0.6667, 0.1666], ["Ga", 0.3333, 1.0, 0.1666], ["Ga", 0.1667, 0.1667, 0.1666], ["Ga", 0.3333, 0.5, 0.1666], ["Ga", 0.5, 0.8333, 0.1666], ["Ga", 0.5, 0.3333, 0.1666], ["Ga", 0.6667, 0.6667, 0.1666], ["Ga", 0.8333, 1.0, 0.1666], ["Ga", 0.6667, 0.1667, 0.1666], ["Ga", 0.8333, 0.5, 0.1666], ["Ga", 0.0, 0.8333, 0.1666], ["Ga", 1.0, 0.3333, 0.1666], ["N", 0.0, 0.5, 0.1803], ["N", 0.1667, 0.8333, 0.1803], ["N", 0.0, 0.0, 0.1803], ["N", 0.1667, 0.3333, 0.1803], ["N", 0.3333, 0.6667, 0.1803], ["N", 0.3333, 0.1667, 0.1803], ["N", 0.5, 0.5, 0.1803], ["N", 0.6667, 0.8333, 0.1803], ["N", 0.5, 0.0, 0.1803], ["N", 0.6667, 0.3333, 0.1803], ["N", 0.8333, 0.6667, 0.1803], ["N", 0.8333, 0.1667, 0.1803], ["Ga", 0.0, 0.5, 0.2222], ["Ga", 0.1667, 0.8333, 0.2222], ["Ga", 0.0, 0.0, 0.2222], ["Ga", 0.1667, 0.3333, 0.2222], ["Ga", 0.3333, 0.6667, 0.2222], ["Ga", 0.3333, 0.1667, 0.2222], ["Ga", 0.5, 0.5, 0.2222], ["Ga", 0.6667, 0.8333, 0.2222], ["Ga", 0.5, 0.0, 0.2222], ["Ga", 0.6667, 0.3333, 0.2222], ["Ga", 0.8333, 0.6667, 0.2222], ["Ga", 0.8333, 0.1667, 0.2222], ["N", 0.1667, 0.6667, 0.2358], ["N", 0.3333, 1.0, 0.2358], ["N", 0.1667, 0.1667, 0.2358], ["N", 0.3333, 0.5, 0.2358], ["N", 0.5, 0.8333, 0.2358], ["N", 0.5, 0.3333, 0.2358], ["N", 0.6667, 0.6667, 0.2358], ["N", 0.8333, 1.0, 0.2358], ["N", 0.6667, 0.1667, 0.2358], ["N", 0.8333, 0.5, 0.2358], ["N", 0.0, 0.8333, 0.2358], ["N", 1.0, 0.3333, 0.2358], ["H", 0.3333, 1.0, 0.2577], ["H", 0.1667, 0.1667, 0.2577], ["H", 0.3333, 0.5, 0.2577], ["H", 0.5, 0.8333, 0.2577], ["H", 0.6667, 0.6667, 0.2577], ["H", 0.6667, 0.1667, 0.2577], ["H", 0.8333, 0.5, 0.2577], ["H", 0.0, 0.8333, 0.2577], ["H", 1.0, 0.3333, 0.2577], ["O", 0.8106, 0.4654, 0.6932], ["Hf", 0.946, 0.2108, 0.7675], ["Hf", 0.6372, 0.1789, 0.8147], ["O", 0.2622, 0.5289, 0.8519], ["Hf", 0.6097, 0.9503, 0.8756], ["O", 0.6589, 0.8749, 0.6402], ["O", 0.0678, 0.3412, 0.8056], ["O", 0.9329, 0.8029, 0.8004], ["O", 0.756, 0.1742, 0.6863], ["Hf", 0.6874, 0.1939, 0.939], ["O", 0.0018, 0.4065, 0.7509], ["O", 0.9939, 0.4772, 0.9614], ["O", 0.6502, 0.3216, 0.6394], ["O", 0.2762, 0.6647, 0.7972], ["Hf", 0.073, 0.0418, 0.8825], ["Hf", 0.1836, 0.2077, 0.9409], ["O", 0.7522, 0.403, 0.9094], ["Hf", 0.8125, 0.0469, 0.6652], ["O", 0.7025, 0.4553, 0.7582], ["O", 0.2149, 0.0494, 0.6901], ["O", 0.1711, 0.328, 0.6382], ["Hf", 0.5118, 0.3625, 0.7743], ["O", 0.8307, 0.6531, 0.9606], ["Hf", 0.769, 0.7686, 0.8796], ["O", 0.4148, 0.8664, 0.8575], ["O", 0.1922, 0.8875, 0.8064], ["O", 0.5261, 0.0481, 0.9595], ["O", 0.1551, 0.6995, 0.8473], ["O", 0.7806, 0.2646, 0.785], ["Ba", 0.3668, 0.369, 0.8471], ["O", 0.9621, 0.5549, 0.8062], ["Hf", 0.4907, 0.6618, 0.9336], ["O", 0.9765, 0.0912, 0.6909], ["O", 0.1482, 0.6695, 0.9059], ["O", 0.6126, 0.0992, 0.9025], ["O", 0.2568, 0.1726, 0.9034], ["Ba", 0.6243, 0.5306, 0.7044], ["O", 0.3002, 0.5454, 0.914], ["O", 0.3015, 0.1455, 0.6386], ["O", 0.126, 0.2353, 0.7526], ["O", 0.0104, 0.1427, 0.9147], ["Hf", 0.1717, 0.6037, 0.9437], ["Ba", 0.0172, 0.7076, 0.6903], ["O", 0.5215, 0.5117, 0.9589], ["Hf", 0.6895, 0.5106, 0.9384], ["O", 0.3848, 0.9007, 0.6904], ["Hf", 0.3312, 0.4865, 0.6614], ["Hf", 0.1158, 0.5255, 0.8236], ["O", 0.6689, 0.736, 0.7451], ["O", 0.9319, 0.8739, 0.91], ["O", 0.9199, 0.9012, 0.8525], ["O", 0.4906, 0.5002, 0.6415], ["Hf", 0.8188, 0.4417, 0.8689], ["O", 0.8023, 0.0553, 0.7447], ["Hf", 0.0733, 0.8592, 0.769], ["Ba", 0.5952, 0.0729, 0.7299], ["O", 0.4146, 0.6361, 0.6916], ["Hf", 0.8958, 0.4905, 0.7672], ["O", 0.9769, 0.4976, 0.6414], ["Hf", 0.2054, 0.1362, 0.7304], ["Ba", 0.2915, 0.5064, 0.7523], ["O", 0.9765, 0.0262, 0.6382], ["Hf", 0.8078, 0.3459, 0.6624], ["Hf", 0.4857, 0.8169, 0.6692], ["O", 0.6712, 0.8259, 0.9577], ["O", 0.8294, 0.7686, 0.6938], ["O", 0.1889, 0.3629, 0.9621], ["O", 0.6303, 0.6147, 0.9087], ["O", 0.73, 0.1012, 0.8455], ["O", 0.0232, 0.0332, 0.9627], ["O", 0.1924, 0.7839, 0.9606], ["O", 0.3447, 0.6618, 0.6398], ["O", 0.0181, 0.6821, 0.749], ["Hf", 0.3361, 0.8425, 0.8172], ["O", 0.6611, 0.3218, 0.8463], ["O", 0.2636, 0.325, 0.6896], ["Hf", 0.3233, 0.9937, 0.6605], ["O", 0.0008, 0.9499, 0.7418], ["O", 0.8165, 0.1373, 0.9576], ["O", 0.8908, 0.0791, 0.8018], ["O", 0.4715, 0.7984, 0.9059], ["Hf", 0.8567, 0.977, 0.9364], ["Hf", 0.8078, 0.8863, 0.7227], ["O", 0.4547, 0.4761, 0.7946], ["O", 0.5202, 0.9782, 0.8009], ["O", 0.1653, 0.9427, 0.8655], ["O", 0.4743, 0.978, 0.639], ["O", 0.8526, 0.6373, 0.8623], ["O", 0.0979, 0.1894, 0.8542], ["O", 0.312, 0.1569, 0.9607], ["O", 0.9537, 0.3844, 0.8536], ["O", 0.3637, 0.6684, 0.964], ["O", 0.7493, 0.9323, 0.8993], ["Ba", 0.3191, 0.9723, 0.9202], ["O", 0.4891, 0.2173, 0.8008], ["Hf", 0.9453, 0.1987, 0.8356], ["Hf", 0.028, 0.7975, 0.838], ["Hf", 0.2927, 0.6731, 0.8807], ["O", 0.8431, 0.1945, 0.6363], ["O", 0.6606, 0.9082, 0.6945], ["O", 0.4002, 0.3077, 0.739], ["O", 0.6247, 0.7795, 0.856], ["Ba", 0.7027, 0.8157, 0.7995], ["Hf", 0.143, 0.1559, 0.664], ["O", 0.167, 0.8421, 0.641], ["O", 0.2564, 0.0211, 0.753], ["O", 0.6606, 0.3396, 0.9617]]}, "definitions": "The barrier for holes is the channel's valence edge less the insulator's, and that for electrons is the insulator's conduction edge less the channel's. By our own rule, the glass's valence edge passes over one filled level for every 20 anions, which in oxides usually puts it 0.2 to 0.7 eV under the highest, and with nitrogen can put it further. Its conduction edge passes over up to as many empty levels that are spread over fewer than ten atoms.", "run_times": ["r²SCAN and HSE06 on the channel's crystal (4 atoms): 11 s on 16 vCPUs (Intel Xeon).", "melt, quench and vibrations of the glass with PET-MAD, 6 runs (98 atoms): 853 to 956 s each on 4 vCPUs (Intel Xeon).", "r²SCAN relaxation of the glass in the DFT code, 6 runs (98 atoms): 169 to 1,075 s each on 16 vCPUs (AMD EPYC, Intel Xeon).", "levels of the glass in the DFT code, once with HSE06 and twice with dielectric-dependent PBE0, 6 runs (98 atoms): 490 to 875 s each on 16 vCPUs (AMD EPYC, Intel Xeon).", "melt and quench of the insulator on the channel with PET-MAD, 10 runs (275 atoms): 776 to 3,564 s each on 16 vCPUs (AMD EPYC, Intel Xeon).", "r²SCAN relaxation of the stack in the DFT code, 10 runs (365 atoms): 426 to 1,045 s each on 16 vCPUs (AMD EPYC, Intel Xeon)."]}